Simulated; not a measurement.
{"formula": "Ba4OBr6", "space_group": "P6_3mc", "property": "Seebeck coefficient against doping and temperature", "of": {"carriers": "holes"}, "method": {"name": "Boltzmann equation at a constant relaxation time, on HSE06's bands with spin–orbit coupling, as our own script fitted them to its levels and r²SCAN's", "program": "The DFT code and BoltzTraP2 26.3.1", "known_error": "In our only tests with gaps over 1 eV in r²SCAN, on three oxides and TiCoSb, whose gaps reach 2.2 eV, it fell short of all 14 measured coefficients, typically by a third."}, "notes": ["BoltzTraP2 interpolated the bands from 28 k-points that symmetry leaves distinct, and misses further points near the edges by about 7 meV.", "Each mass is that of one parabolic band with as many holes and the same conductivity or Seebeck coefficient.", "The values without an axis are for grains of all orientations side by side.", "While one sign of carrier conducts, the coefficient depends on how the relaxation time changes with energy, and not on its length. The second set of values has scattering in proportion to the density of states, which in doped crystals missed measurements by more, nearly always falling short, and sometimes had the wrong sign.", "Doping only moves the Fermi level in the static crystal's bands, which is crude at 10²¹ per cm³. Phonon drag and polarons are left out, and whether the crystal can be so doped or so heated isn't calculated.", "The remaining notes are on the crystal's structure and ground state.", "The gap of a halide in r²SCAN+rVV10 is typically 25 to 35% too narrow, by our tests."], "caution": "Some of these results are doubtful; see the notes after them.", "structure": {"cell": {"a": 10.326, "c": 7.861}, "sites": [["Ba", "2b", "1/3", "2/3", 0], ["Ba", "6c", 0.1989, 0.8011, 0.4179], ["O", "2b", "1/3", "2/3", 0.3189], ["Br", "6c", 0.1413, 0.8587, 0.0228], ["Br", "6c", 0.4703, 0.5297, 0.7106]], "relaxed_in": "r²SCAN+rVV10", "starting_structure": "a calculated one from the Materials Project"}, "values": {"seebeck_coefficient_microvolt_per_K": null}, "ground_state": {"method": "r²SCAN+rVV10", "program": "dft", "energy_above_hull_meV_per_atom": 0, "magnetic_order": "none"}, "notes_on_the_results": {"notes": ["The fit to HSE06's levels misses by more than our check allows. So the figures are only a guide, and aren't counted as this crystal's values.", "The holes are so heavy that they may hop rather than move in bands, which the calculation assumes.", "The bands are r²SCAN's, corrected by a fit to HSE06's own levels at 45 k-points. Near the edges the fit misses a point that is left out of it by about 39 meV, on average.", "The bands have a gap of 5.68 eV, against a gap of 5.09 eV in r²SCAN with spin–orbit coupling.", "Within 0.3 eV of their top, the valence bands have maxima at H (2 valleys), at Γ (one valley), at M (3 valleys, 0.01 eV lower), at K (2 valleys, in one spin–orbit branch, 0.03 eV lower) and further off at other points. Near the conduction band's bottom the fit misses one of HSE06's own levels by 105 meV. Valleys with a barrier of under 15 meV between them count as one. Where the coupling parts the spins, a valley that is named for a point may lie beside it.", "The highest power factor is sought among the dopings of 10¹⁷ to 10²¹ per cm³ that give the coefficient the carriers' own sign, and leave the Fermi level within 0.5 eV of the gap. At 900 K it is still rising at one of those limits."]}, "run_times": {"this_property": ["r²SCAN single point, 2 runs (22 atoms): 23 s (3×3×3 k-mesh) and 39 s (80 k-points) on 4 vCPUs (AMD EPYC).", "r²SCAN single point with band energies, 2 runs (22 atoms, 3×3×3 k-mesh): 15 s (bands at 17 k-points) and 20 s (bands at 25 k-points) on 16 vCPUs (AMD EPYC).", "r²SCAN+SOC single point with band energies, 6 runs (22 atoms, 3×3×3 k-mesh): from 21 s (bands at 3 k-points) to 69 s (bands at 10 k-points) on 16 vCPUs, summing to 4.1 min.", "Gaussian-process model of a hybrid's correction to the bands, 4 runs: 1 to 2 s each on 4 vCPUs (AMD EPYC), summing to 7 s.", "HSE06+SOC single point with band energies, 7 runs (22 atoms, 12 k-points, light settings): from 8.5 min to 21 min (both of those: bands at 6 k-points) on 32 vCPUs (Intel Xeon), summing to 99 min.", "BoltzTraP2, band interpolation and Boltzmann transport (22 atoms, 62 bands, 28 irreducible k-points): 7 s on 4 vCPUs (AMD EPYC).", "BoltzTraP2, band interpolation and search for valleys (22 atoms, 62 bands, 28 irreducible k-points): 2 s on 4 vCPUs (AMD EPYC).", "Together these used 54 vCPU-hours."]}}